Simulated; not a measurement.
{"formula": "Sr2MnReO6", "space_group": "P2_1/c", "property": "surface energy and work function", "of": {"face": "(0 1 0)", "termination": "O, with O at 0.38 Å beneath it as cut"}, "method": {"name": "r²SCAN on a slab", "program": "dft", "known_error": "In our r²SCAN tests on four faces of Fe and Ni, work functions were 0.25 to 1.0 eV too low, and Fe's mean surface energy matched measurement; other magnets' are untested."}, "notes": ["The slab was started in the crystal's magnetic order, and no other was tried at the face.", "The surface stress is rough: in our test on one face of a metal, it went from 0.8 to 1.9 N/m with the mesh and the thickness.", "The moments are sizes, for each element's outermost atoms, however deep those lie. Each is within a sphere whose radius is about 0.4 of its atom's shortest bond, so a change in that bond at the face changes the value by that alone.", "The cut isn't flat, but goes round some atoms.", "The slab's atoms weren't shaken in DFT, so any distortion that orders the orbitals at the face may have been missed. In our tests with a U on six faces whose ions have a choice of orbitals, shaking lowered two surface energies, by 12 and 23%.", "The slab is bare and stoichiometric. A learned potential (PET-OMat) chose its cut and starting positions, from which r²SCAN relaxed it. A reconstruction may have been missed, and no other thickness was tried.", "The values leave out spin–orbit coupling.", "The remaining notes are on the crystal's structure and ground state.", "Without a U, r²SCAN can turn an insulating oxide or halide with moments into a metal.", "The magnetic orders were compared without spin–orbit coupling, which is strong on Re, and can change which is lowest.", "r²SCAN can give a metal moments that are too large, or that the real one lacks, and can choose the wrong order."], "caution": "Some of these results are doubtful; see the notes after them.", "structure": {"cell": {"a": 5.625, "b": 5.622, "c": 9.708, "beta": 125.12}, "sites": [["Sr", "4e", 0.2521, 0.0212, 0.751], ["Mn", "2a", 0, 0, 0], ["Re", "2d", 0.5, 0, 0.5], ["O", "4e", 0.2076, 0.0072, 0.258], ["O", "4e", 0.2622, 0.705, 0.0249], ["O", "4e", 0.3149, 0.2275, 0.0271]], "relaxed_in": "r²SCAN", "starting_structure": "a calculated one from the Open Quantum Materials Database", "slab": {"atoms": 40, "thickness_A": 11.2, "surface_cell": {"a": 5.63, "b": 7.94, "gamma": 89.7}}}, "values": {"surface_energy_J_per_m2": 0.91, "work_function_eV": 4.02, "tensile_surface_stress_averaged_over_directions_N_per_m": 0.6, "outer_atoms_move_out_from_slab_middle_A": {"O": -0.26}, "moment_within_spheres_of_topmost_atoms_μB": {"Mn": 3.74, "Re": 0.22}, "their_moment_within_spheres_in_the_crystal_μB": {"Mn": 3.87, "Re": 0.4}}, "ground_state": {"method": "r²SCAN", "program": "dft", "energy_above_hull_meV_per_atom": 0, "magnetic_order": "ferrimagnetic"}, "notes_on_the_results": {"notes": ["The cut breaks 22.4 Sr–O (2.55 to 2.99 Å) and 9.0 Mn–O (2.08 to 2.14 Å) bonds per nm², besides 4.5 Sr–O (3.17 Å) contacts, for the two new faces together.", "In r²SCAN+U (U = 1.7 eV on Mn) the crystal is a metal. Here it's relaxed and cut without the U, which our slabs keep only for closed shells, or for magnets with a clear gap. The slab's d or f electrons may still have settled in other orbitals than the crystal's, which isn't checked directly."]}, "run_times": {"this_property": ["The learned potential PET-OMat, first guess at the structure, which DFT may not use (20 atoms): 7 s on 4 vCPUs (AMD EPYC).", "The learned potential PET-OMat, screening and relaxations of candidate slabs, 3 runs (at most 96 atoms): from 1.9 min (1 face) to 5.8 min (14 faces) on 16 vCPUs (AMD EPYC), summing to 11 min.", "r²SCAN relaxation in a fixed cell, 5 runs (spin-polarised, cell with vacuum): from 2.3 min (40 atoms, 35 k-points, 7 steps) to 19 min (80 atoms, 25 k-points, 17 steps) on 16 vCPUs (AMD EPYC), summing to 42 min.", "r²SCAN single point, 10 runs (spin-polarised): from 64 s (20 atoms, 900 k-points) to 9.5 min (80 atoms, 49 k-points, cell with vacuum) on 16 vCPUs (AMD EPYC), summing to 33 min.", "Together these used 23 vCPU-hours.", "These runs were for 5 cuts of its faces together."]}}